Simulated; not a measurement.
{"formula": "CdZn7Se8", "space_group": "F-43m", "property": "band gap", "method": {"name": "HSE06, without phonons or spin–orbit coupling, but for the values that name the coupling", "program": "dft", "known_error": "In our tests on 150 semiconductors to which it gave 1 to 4 eV, HSE06 missed the measured gap by 0.3 eV on average, and was up to about 1 eV too narrow in ionic ones."}, "notes": ["Whether the gap is direct is left open, since the calculated cell is nearly 8 copies of a smaller one, whose bands it folds together.", "The change that spin–orbit coupling makes to the gap is from HSE06 made self-consistent with it.", "In our tests on 16 gaps under 4 eV, HSE06 with the coupling was 0.2 eV narrower than measured on average, and it can be 1 eV narrower in an ionic crystal."], "structure": {"cell": {"a": 11.452}, "sites": [["Cd", "4a", 0, 0, 0], ["Zn", "4b", 0.5, 0.5, 0.5], ["Zn", "24g", 0.0007, 0.25, 0.25], ["Se", "16e", 0.3749, 0.3749, 0.3749], ["Se", "16e", 0.8692, 0.8692, 0.8692]], "relaxed_in": "r²SCAN", "starting_structure": "an ordered model of a disordered alloy, made by putting other elements into a structure from the Materials Project or the Crystallography Open Database and relaxing it with the learned potential PET-OMat"}, "values": {"band_gap_eV": 2.22, "gap_type": null, "least_direct_gap_eV": null, "band_gap_with_spin_orbit_eV": 2.08}, "ground_state": {"method": "r²SCAN", "program": "dft", "energy_above_hull_meV_per_atom": 12, "band_gap_eV": 1.68, "magnetic_order": "none"}, "run_times": {"this_property": ["HSE06 single point with band energies (16 atoms, 3×3×3 k-mesh, bands at 1 k-point): 37 s on 16 vCPUs (AMD EPYC).", "r²SCAN+SOC single point with band energies (16 atoms, 16 k-points, with a search for the band edges over many further k-points): 33 s on 16 vCPUs (Intel Xeon).", "HSE06+SOC single point (16 atoms, 3×3×3 k-mesh): 89 s on 32 vCPUs (AMD EPYC).", "Together these used 66 vCPU-minutes."]}}